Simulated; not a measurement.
{"formula": "SrHfGeO5", "space_group": "C2/c", "property": "electronic permittivity and Born charges", "method": {"name": "HSE06 perturbation theory, with the ions held, on the structure from r²SCAN", "program": "dft", "known_error": "In our tests of HSE06 on 19 crystals without moments, the electronic permittivity was typically 2% from the measured one, and at worst 35% too low."}, "notes": ["The indices and the reflectance, at normal incidence, hold well below the gap and above the vibrations, and the polarisability is by Clausius and Mossotti's relation. A single permittivity is a mean over directions, and the single index and the reflectance follow from the mean electronic permittivity. The principal indices are listed lowest first, and the birefringence is their spread.", "Tensors have x along a and y in the plane of a and b, and a Born tensor is that of the atom at its site's listed position, with a row for each direction of the field. An element's sites are numbered in the structure's order.", "The structure's stability wasn't tested in HSE06.", "The values leave out spin–orbit coupling.", "The remaining notes are on the crystal's structure and ground state.", "The gap in r²SCAN is typically 20 to 30% too narrow, by our tests."], "structure": {"cell": {"a": 6.971, "b": 9.315, "c": 7.512, "beta": 113.49}, "sites": [["Sr", "4e", 0, 0.3304, 0.25], ["Hf", "4a", 0, 0, 0], ["Ge", "4e", 0, 0.6827, 0.25], ["O", "4e", 0, 0.074, 0.25], ["O", "8f", 0.1006, 0.2095, 0.6143], ["O", "8f", 0.1856, 0.4344, 0.9128]], "relaxed_in": "r²SCAN", "starting_structure": "a calculated one from the Alexandria database"}, "values": {"electronic_permittivity": 3.34, "refractive_index": 1.83, "principal_refractive_indices": [1.795, 1.839, 1.853], "birefringence": 0.058, "reflectance_below_the_gap": 0.086, "electronic_polarisability_Å3_per_formula_unit": 11.7, "electronic_permittivity_tensor": [[3.23, 0, -0.03], [0, 3.38, 0], [-0.03, 0, 3.43]], "born_charges_e": [{"site": "Sr", "mean": 2.5, "tensor": [[2.48, 0, 0.13], [0, 2.79, 0], [0.09, 0, 2.25]]}, {"site": "Hf", "mean": 5.34, "tensor": [[5.0, 0.25, -0.64], [0.39, 4.94, 0.2], [0.02, 0.51, 6.09]]}, {"site": "Ge", "mean": 3.42, "tensor": [[3.25, 0, 0.42], [0, 3.73, 0], [-0.13, 0, 3.29]]}, {"site": "O1", "mean": -2.7, "tensor": [[-1.8, 0, 1.25], [0, -2.11, 0], [1.17, 0, -4.18]]}, {"site": "O2", "mean": -2.12, "tensor": [[-1.83, 0.3, 0.17], [0.18, -2.62, -0.65], [0.15, -0.67, -1.91]]}, {"site": "O3", "mean": -2.16, "tensor": [[-2.64, -0.61, -0.75], [-0.67, -2.05, -0.32], [-0.73, -0.37, -1.81]]}]}, "ground_state": {"method": "r²SCAN", "program": "dft", "energy_above_hull_meV_per_atom": 0, "magnetic_order": "none"}, "run_times": {"this_property": ["HSE06 single point (16 atoms, 16 k-points): 10 s on 16 vCPUs (AMD EPYC).", "HSE06 DFPT permittivity and Born charges with their ground state (16 atoms, 16 k-points, further k-points of its own for the field's response): 86 s on 16 vCPUs (AMD EPYC).", "Together these used 26 vCPU-minutes."]}}